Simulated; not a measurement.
{"formula": "Zr3O3N2", "space_group": "Cm", "property": "point defect", "of": {"defect": "O vacancy", "site": ["O", "2a", 0.9018, 0, 0.5503]}, "method": {"name": "HSE06 supercell at one k-point, with the atoms held where r²SCAN left them after a search in PBEsol, and corrected for its size", "program": "VASP 6.6.1, with our DFT code for the band gap and the permittivities, and pydefect 0.10.1 for the correction", "known_error": "Seven anion vacancies' levels were 0.5 eV from measured ones on average."}, "notes": ["The remaining notes are on the crystal's structure and ground state.", "The gap in r²SCAN is typically 20 to 30% too narrow, by our tests."], "caution": "Some of these results are doubtful; see the notes after them.", "structure": {"cell": {"a": 10.599, "b": 4.053, "c": 10.655, "beta": 90.39}, "sites": [["Zr", "2a", 0, 0, 0], ["Zr", "2a", 0.0025, 0, 0.3707], ["Zr", "2a", 0.0473, 0, 0.6823], ["Zr", "2a", 0.665, 0, 0.1903], ["Zr", "2a", 0.7147, 0, 0.4939], ["Zr", "2a", 0.7173, 0, 0.8711], ["O", "2a", 0.5504, 0, 0.0058], ["O", "2a", 0.6104, 0, 0.6866], ["O", "2a", 0.8093, 0, 0.046], ["O", "2a", 0.8124, 0, 0.3187], ["O", "2a", 0.8975, 0, 0.8155], ["O", "2a", 0.9018, 0, 0.5503], ["N", "2a", 0.0934, 0, 0.1785], ["N", "2a", 0.1531, 0, 0.8607], ["N", "2a", 0.1578, 0, 0.516], ["N", "2a", 0.5596, 0, 0.3595]], "relaxed_in": "r²SCAN", "starting_structure": "a calculated one from the Materials Project"}, "values": {"host_band_gap_eV": 3.88, "stable_charges": [2, 1, 0], "further_charges_may_be_stable": true, "transition_levels": [{"charges": "+2/+1", "above_valence_band_eV": 2.31, "below_conduction_band_eV": 1.57}, {"charges": "+1/0", "above_valence_band_eV": 2.94, "below_conduction_band_eV": 0.93}]}, "ground_state": {"method": "r²SCAN", "program": "our DFT code", "energy_above_hull_meV_per_atom": 3, "magnetic_order": "none"}, "notes_on_the_results": {"notes": ["Charges from +2 to 0 were calculated, in a supercell of 80 atoms whose images lie 10.6 Å apart. There, at one mean-value k-point, away from Γ, VASP relaxed eight defect structures with PBEsol, and then, with r²SCAN, the best at each charge that the defect held. A relaxation stops, often at its first step in the second functional, once it is predicted to gain under 4 meV more in the first or 8 meV in the second, and that gain is counted. One that runs out of steps may have up to 50 meV left. The size correction (after Kumagai and Oba) uses a static permittivity of 13 to 25 by axis. Of three sites it is on the one that is lowest at a charge of +2, by 0.57 and 1.14 eV in PBEsol. Its other charges were started only there, and on another site its levels may differ. Of the six sites that O has, only three were calculated.", "VASP then ran HSE06 on three of the defect's structures and on the perfect cell, with the atoms held. Those are the states that were stable in r²SCAN or might become so, and the hybrid hasn't tested any other charge. The valence-band top is the perfect cell's highest level, moved by r²SCAN's step from its k-point to the true top, and the gap of 3.9 eV is HSE06's by our DFT code.", "As the Fermi level rises through the gap, the defect's charge goes from +2 to +1, then 0. (+2/+1) lies 2.31 eV above the valence-band top and 1.57 eV below the conduction-band bottom. (+1/0) lies 2.94 eV above the valence-band top and 0.93 eV below the conduction-band bottom. No negative state was found to be stable in the gap.", "Counting from the valence-band top, the study from r²SCAN's energies, in the same gap, has (+2/+1) at 2.19 eV; (+1/0) at 2.90 eV.", "At a charge of +2, its 3 nearest Zr (at first 2.07 to 2.20 Å away) move about 0.25 Å outwards. At a charge of +1, with one unpaired electron and 70% of the atoms' spin on three Zr, its 3 nearest Zr (at first 2.07 to 2.20 Å away) move about 0.1 Å outwards. At a charge of 0, its 3 nearest Zr (at first 2.07 to 2.20 Å away) move by under 0.05 Å on average.", "No run was made at a negative charge, since the search stops where PBEsol shows no level of the defect's own for more electrons, so such a state isn't ruled out.", "HSE06 often makes so wide a gap too narrow, by a few tenths of an eV or, in the widest, by over 2 eV, so levels may lie further from one edge or both than is given, and one just inside the true gap may be missed."]}, "run_times": {"this_property": ["Our DFT code, r²SCAN single point (16 atoms, 48 k-points): 8 s on 4 vCPUs (AMD EPYC).", "Our DFT code, HSE06 single point with band energies (16 atoms, 24 k-points, bands at 4 k-points): 72 s on 16 vCPUs (AMD EPYC).", "Our DFT code, r²SCAN single point with band energies (16 atoms, 98 k-points, bands at 4 k-points): 15 s on 4 vCPUs (AMD EPYC).", "Our DFT code, r²SCAN DFPT Γ-point phonons, permittivity and Born charges with their ground state (16 atoms, 48 k-points, further k-points of its own for the field's response): 48 s on 16 vCPUs (AMD EPYC).", "pydefect, finite-size charge corrections, 10 runs: 2 to 3 s each on 4 vCPUs, summing to 23 s.", "Its runs, timed or not, include those on the perfect crystal, and the semilocal search for the defect's structures."]}}